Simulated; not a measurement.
{"formula": "Na3SiH7", "space_group": "C2/m", "property": "band gap", "method": {"name": "HSE06, without phonons or spin–orbit coupling, but for the values that name the coupling", "program": "dft", "known_error": "In our tests on 150 semiconductors to which it gave 1 to 4 eV, HSE06 missed the measured gap by 0.3 eV on average, and was up to about 1 eV too narrow in ionic ones."}, "notes": ["Coordinates of k are in the reciprocal axes of the conventional cell."], "structure": {"cell": {"a": 6.949, "b": 6.612, "c": 5.218, "beta": 93.39}, "sites": [["Na", "2a", 0, 0, 0], ["Na", "4f", 0.25, 0.25, 0.5], ["Si", "2b", 0, 0.5, 0], ["H", "2c", 0, 0, 0.5], ["H", "4i", 0.3748, 0, 0.2512], ["H", "8j", 0.1352, 0.3291, 0.1237]], "relaxed_in": "r²SCAN", "starting_structure": "a calculated one from the Alexandria database"}, "values": {"band_gap_eV": 3.49, "gap_type": "indirect", "valence_top_at": "zone-boundary point k = (1, 0, 0)", "conduction_bottom_at": "zone-boundary point k = (0, 0, 0.5)", "least_direct_gap_eV": 4.03, "least_direct_gap_at": "zone-boundary point k = (0, 0, 0.5)", "band_gap_with_spin_orbit_eV": 3.49}, "ground_state": {"method": "r²SCAN", "program": "dft", "energy_above_hull_meV_per_atom": 17, "band_gap_eV": 2.97, "magnetic_order": "none"}, "notes_on_the_results": {"notes": ["Spin–orbit coupling doesn't change the gap in r²SCAN on this structure, and so is taken not to change HSE06's."]}, "run_times": {"this_property": ["HSE06 single point with band energies (11 atoms, 100 k-points, bands at 5 k-points): 10 s on 16 vCPUs (Intel Xeon).", "r²SCAN+SOC single point with band energies (11 atoms, 96 k-points, with a search for the band edges over many further k-points): 4 s on 16 vCPUs (Intel Xeon).", "Together these used 3.7 vCPU-minutes.", "Of these, the runs added for a study of the band edges with spin–orbit coupling (methods run: r²SCAN+SOC) used 64 vCPU-seconds.", "A calculation may also rest on runs that weren't added for it."]}}